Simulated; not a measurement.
{"formula": "Ba3Pd6In5", "space_group": "Immm", "property": "optical response and colour of a metal", "method": {"name": "r²SCAN", "program": "dft", "known_error": "In our tests on 21 metals, its reflectance near 633 nm missed the measured one by 4 percentage points in the median, but by 19 to 28 in copper, TiN and AuAl₂, and in an earlier test by 38 in VN."}, "notes": ["The spectrum is that of independent particles, without local fields or spin–orbit coupling. The free electrons' damping isn't calculated, but taken as 0.1 eV. The transitions between bands are smeared by 0.1 eV, and their lifetimes, which would smooth peaks and dips, are left out.", "A reflectance is a flat surface's at normal incidence, and the colour is that of its mirror reflection in daylight. They and ε are means over polarisations. The film is free-standing and has that mean ε, and the sunlight is AM1.5G. The sphere is far smaller than the wavelength, and a value for a range is a mean over photon energy.", "The lowest plasmon is taken as the first energy at which ε₁ rises through zero with an ε₂ under 2, or under 5 if that zero is sharp. The strongest peak of energy loss can lie far higher. Over 8 eV ε₁ often grazes zero, so the plasmon can be many eV wide, and another zero could have counted. Its energy hasn't been tested against measurement."], "values": {"unscreened_plasma_energy_of_free_electrons_eV": 3.63, "least_unscreened_plasma_energy_over_polarisations_eV": 3.22, "polarisation_of_plasmon_and_onset": "along a", "lowest_plasmon_eV": 10.05, "interband_onset_eV": null, "reflectance_percent": {"450 nm": 50, "550 nm": 52, "633 nm": 55, "650 nm": 57}, "permittivity_at_633_nm": {"ε1": -4.9, "ε2": 12}, "interband_ε2": {"0.5 eV": 77, "0.75 eV": 42, "1 eV": 30, "1.25 eV": 23, "1.5 eV": 18, "2 eV": 12, "3 eV": 9.9, "5 eV": 4.0}, "plasmonic_quality_−ε1/ε2_at_633_nm": 0.4, "colour_CIELAB": {"L*": 77, "a*": 1, "b*": 3, "C*": 3}, "sunlight_absorbed_by_an_opaque_piece_percent": 38, "daylight_through_a_10_nm_film_percent": 35, "width_of_hyperbolic_range_eV": 0.0, "absorption_of_a_small_sphere_in_water_um2_per_um3": {"400 to 700 nm": 24, "700 to 1350 nm": 6.2}, "mean_interband_ε2_from_800_to_2500_nm": 34}, "structure": {"cell": {"a": 4.721, "b": 10.435, "c": 13.64}, "sites": [["Ba", "2a", 0, 0, 0], ["Ba", "4i", 0, 0, 0.3082], ["Pd", "4h", 0, 0.1857, 0.5], ["Pd", "8l", 0, 0.2814, 0.1135], ["In", "2d", 0.5, 0, 0.5], ["In", "8l", 0, 0.3263, 0.3247]], "relaxed_in": "r²SCAN", "starting_structure": "a calculated one from the Alexandria database"}, "ground_state": {"method": "r²SCAN", "program": "dft", "energy_above_hull_meV_per_atom": 49, "magnetic_order": "none"}, "notes_on_the_results": {"notes": ["The free electrons' plasma energy is 3.63 eV (4.1 along a, 3.5 along b and 3.2 along c). The plasmon is given for light polarised along a, where the crystal conducts best. That polarisation's ε₁ first rises through zero at 5.23 eV, but with an ε₂ of 3.4 that is too damped to count as a plasmon. With such a loss a zero counts only if its width is under a fifth of its energy, and this one's width is 3.25 eV. The lowest zero that is sharp, or has little loss, is the plasmon at 10.05 eV.", "For light polarised along a, the ε₂ of the transitions between bands is already over 1 at 0.3 eV, the lowest energy that is looked at, so no onset is given. A clear window, in which it stays under 1 just above the plasmon, is looked for only where the plasmon lies under 5 eV.", "At 633 nm, by axis, ε is −6.8 + 12i along a, −3.0 + 8.6i along b and −4.9 + 16i along c. Depending on the polarisation, it reflects 60% along a, 49% along b and 57% along c, a contrast of 11 points.", "The absorption of a small sphere of it in water has no strong, clear peak between 0.5 and 5 eV, but rises to 93 μm² per μm³ by 5 eV. The sphere's plasmon needs ε₁ near −3.5 and a small ε₂.", "From 5.23 eV to 6.89 eV, ε₁ is negative for one polarisation and positive for another, and that is the widest of several such stretches. But to count as hyperbolic it has to be larger in size than ε₂ in both, and no such range is 0.05 eV wide. Within that stretch it comes nearest at 6.16 eV, where ε is −0.11 + 4.0i along a, −0.46 + 3.0i along b and 0.35 + 3.4i along c."]}, "run_times": {"this_property": ["r²SCAN single point with independent-particle optics (14 atoms, 288 k-points, 144-point k-mesh for the optics, 243 bands, k·p interpolation between the k-points): 68 s on 16 vCPUs (AMD EPYC)."]}}